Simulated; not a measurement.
{"formula": "Er3CuSnS7", "space_group": "P6_3", "property": "point defect", "of": {"defect": "Mg on Er's site"}, "method": {"name": "HSE06 supercell at one k-point, with the atoms held where r²SCAN left them after a search in PBEsol, and corrected for its size", "program": "VASP 6.6.1, with our DFT code for the band gap and the permittivities, and pydefect 0.10.1 for the correction", "known_error": "Only two deep acceptors' levels were checked, which were 0.06 and 0.13 eV deeper than measured; it binds localised holes less deeply than our study in r²SCAN, by up to 2 eV in the widest gaps."}, "notes": ["Charges from +1 to −1 were calculated, in a supercell of 48 atoms whose images lie 9.6 Å apart. There, at one mean-value k-point, away from Γ, VASP relaxed ten defect structures with PBEsol, and then, with r²SCAN, the best at each charge that the defect held. A relaxation stops, often at its first step in the second functional, once it is predicted to gain under 4 meV more in the first or 8 meV in the second, and that gain is counted. One that runs out of steps may have up to 50 meV left. The size correction (after Kumagai and Oba) uses a static permittivity of 14.8 to 16.1 by axis.", "This Mg has no valence electron left to give once the defect's charge is −1, so at +1 the further holes are on the host's atoms. Only the nearest neighbours are listed, so longer bonds may be left out.", "The remaining notes are on the crystal's structure and ground state.", "Er is calculated as trivalent, with its 4f electrons held in the core, so their moment and levels are left out. Its PAW file is pslibrary's, regenerated with an added f projector that was set by agreement with VASP.", "r²SCAN puts Cu's and Ag's filled d levels too high, so such a compound's gap is typically 0.6 to 1.1 eV too narrow, and can close.", "The ground state's values with spin–orbit coupling are our DFT code's without it, plus the changes that VASP finds in r²SCAN, since our DFT code can't add it with our PAW files that hold 4f electrons in the core."], "caution": "Some of these results are doubtful; see the notes after them.", "values": {"host_band_gap_eV": 2.48, "stable_charges": [1, 0, -1], "further_charges_may_be_stable": true, "transition_levels": [{"charges": "+1/0", "above_valence_band_eV": 0.25, "below_conduction_band_eV": 2.24}, {"charges": "0/-1", "above_valence_band_eV": 0.49, "below_conduction_band_eV": 1.99}]}, "structure": {"cell": {"a": 9.634, "c": 6.234}, "sites": [["Er", "6c", 0.1553, 0.3604, 0], ["Cu", "2a", 0, 0, 0.1217], ["Sn", "2b", "1/3", "2/3", 0.4358], ["S", "2b", "1/3", "2/3", 0.8182], ["S", "6c", 0.0817, 0.5592, 0.2521], ["S", "6c", 0.1191, 0.2628, 0.5859]], "relaxed_in": "r²SCAN", "starting_structure": "a calculated one from the Materials Project"}, "ground_state": {"method": "r²SCAN", "program": "our DFT code", "energy_above_hull_meV_per_atom": 31, "magnetic_order_without_4f_moments": "none"}, "notes_on_the_results": {"notes": ["VASP then ran HSE06 on four of the defect's structures and on the perfect cell, with the atoms held. Those are the states that were stable in r²SCAN or might become so, and the hybrid hasn't tested any other charge. The valence-band top is the perfect cell's highest level, moved by r²SCAN's step from its k-point to the true top, and the gap of 2.5 eV is HSE06's by our DFT code. These values leave out spin–orbit coupling, which narrows the ground state's gap by 0.02 eV. The 4f electrons of Er are held in the core, so any band edge, level or trapping that they would bring is left out.", "As the Fermi level rises through the gap, the defect's charge goes from +1 to 0, then −1. (+1/0) lies 0.25 eV above the valence-band top and 2.24 eV below the conduction-band bottom. (0/−1) lies 0.49 eV above the valence-band top and 1.99 eV below the conduction-band bottom.", "Counting from the valence-band top, the study from r²SCAN's energies, in the same gap, has (0/−1) at 0.65 eV. That study's energy at a charge of 0 isn't plain r²SCAN's, whose self-interaction tends to spread a carrier. The trapped hole's energy is taken from its orbital, as calculated in the same structure without that carrier.", "At a charge of −1, it has 5 S at 2.53 to 2.61 Å and 1 Cu at 3.30 Å, where Er had 7 S at 2.70 to 3.16 Å and 1 Cu at 3.11 Å (of which 3 S are now 3.60 to 4.10 Å away), and lies 1.1 Å off the site. At a charge of 0, with one unpaired electron and 49% of the atoms' spin on one Cu, it has 5 S at 2.52 to 2.59 Å, where Er had 7 S at 2.70 to 3.16 Å and 1 Cu at 3.11 Å (of which 1 Cu is now 3.34 Å away and 3 S are now 3.65 to 4.11 Å away), and lies 1.2 Å off the site. At a charge of +1, it has 5 S at 2.52 to 2.59 Å and 1 Cu at 3.20 Å, where Er had 7 S at 2.70 to 3.16 Å and 1 Cu at 3.11 Å (of which 3 S are now 3.57 to 4.04 Å away), and lies 1.3 Å off the site, and one S atom has moved 1.3 Å off its site, and two S have formed a bond of 2.12 Å.", "With self-interaction taken out, the study in r²SCAN traps a hole 0.65 eV from the valence-band top, at a charge of 0. Methods can differ by half an eV or more on such a carrier, even on one structure.", "No starting structure put a second hole into the first one's distortion, so a state with two may lie lower than any here, which would deepen its level or add one.", "In the study in r²SCAN, the last hole at a charge of +1 is bound hardly more deeply, if at all, than one that traps itself in the perfect crystal, which gains perhaps 0.17 eV with its self-interaction avoided. So it may belong or pass to the host, and that charge may not be stable. HSE06 often makes so wide a gap too narrow, by a few tenths of an eV or, in the widest, by over 2 eV, so levels may lie further from one edge or both than is given, and one just inside the true gap may be missed."]}, "run_times": {"this_property": ["Our DFT code, r²SCAN single point (24 atoms, 36 k-points): 29 s on 4 vCPUs (Intel Xeon).", "Our DFT code, HSE06 single point with band energies (24 atoms, 36 k-points, bands at 2 k-points): 4.6 min on 16 vCPUs (AMD EPYC).", "Our DFT code, r²SCAN single point with band energies (24 atoms, 45 k-points, bands at 4 k-points): 57 s on 4 vCPUs (Intel Xeon).", "Our DFT code, r²SCAN DFPT Γ-point phonons, permittivity and Born charges with their ground state (24 atoms, 45 k-points, 288-point k-mesh for the field's response in a reduced basis): 19 min on 16 vCPUs (AMD EPYC).", "pydefect, finite-size charge corrections, 21 runs: 2 to 4 s each on 4 vCPUs (AMD EPYC), summing to 54 s.", "Its runs, timed or not, include those on the perfect crystal, and the semilocal search for the defect's structures."]}}